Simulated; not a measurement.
{"formula": "Y4IrAg", "space_group": "F-43m", "property": "plasma frequency and Fermi velocity", "method": {"name": "r²SCAN", "program": "The DFT code and BoltzTraP2 26.3.1", "known_error": "In our tests on 28 metals, its plasma frequencies missed the measured ones by 13% in the median and were mostly too high, most of all in the magnets Fe and FeSn, at 1.7 and 2.6 times the measured."}, "notes": ["BoltzTraP2 interpolated the bands from 220 irreducible k-points. The sums over the Fermi surface are at 300 K, without spin–orbit coupling. The plasma frequency is Drude's, unscreened. All electrons are taken to have one mean free path λ, which isn't calculated. Correlations that make electrons heavier are left out."], "values": {"plasma_frequency_eV": 1.29, "rms_fermi_velocity_1e5_m_per_s": 1.4, "resistivity_times_mean_free_path_1e-16_ohm_m2": 46.2}, "structure": {"cell": {"a": 13.518}, "sites": [["Y", "16e", 0.1013, 0.1013, 0.1013], ["Y", "24f", 0.3126, 0, 0], ["Y", "24g", 0.5607, 0.25, 0.25], ["Ir", "16e", 0.892, 0.892, 0.892], ["Ag", "16e", 0.3306, 0.3306, 0.3306]], "relaxed_in": "r²SCAN", "starting_structure": "a calculated one from the Alexandria database"}, "ground_state": {"method": "r²SCAN", "program": "dft", "energy_above_hull_meV_per_atom": 12, "magnetic_order": "none"}, "notes_on_the_results": {"notes": ["On their own k-mesh, these sums have 0.84 states per eV and atom at the Fermi level."]}, "run_times": {"this_property": ["r²SCAN single point with band energies, 9 runs (24 atoms, 4×4×4 k-mesh): from 20 s (bands at 20 k-points) to 4.9 min (bands at 320 k-points) on 16 vCPUs, summing to 17 min.", "BoltzTraP2, band interpolation and Boltzmann transport, 5 runs (24 atoms): from 3 s (14 bands, 45 irreducible k-points) to 6 s (14 bands, 220 irreducible k-points) on 4 vCPUs (AMD EPYC), summing to 20 s.", "Together these used 4.6 vCPU-hours."]}}